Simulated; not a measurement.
{"formula": "Y2Hf2N3", "space_group": "C2/m", "property": "surface energy and work function", "of": {"face": "(1 0 0)", "terminations": ["Hf, with 2 N at 1.21 Å beneath it as cut", "Y, with N at 1.30 Å beneath it as cut"]}, "method": {"name": "r²SCAN on a slab", "program": "dft", "known_error": "In our r²SCAN tests, work functions were 0.2 eV too low on average and up to 0.7 (37 faces of 16 crystals), and five elements' mean surface energies within 21% of measurement; compounds' are untested."}, "notes": ["The surface stress is rough: in our test on one face of a metal, it went from 0.8 to 1.9 N/m with the mesh and the thickness.", "The cut breaks 36.4 Y–Hf (3.26 to 3.38 Å), 15.6 Y–N (2.42 to 2.48 Å), 10.4 Y–Y (3.48 Å) and 5.2 Hf–N (2.18 Å) bonds per nm², for the two new faces together.", "The slab's two sides differ, so its energy and stress are their means, and any pair of numbers is in the order of the terminations.", "The slab is bare and stoichiometric. A learned potential (PET-OMat) chose its cut and starting positions, from which r²SCAN relaxed it, with its middle held. A reconstruction may have been missed, and no other thickness was tried.", "The values leave out spin–orbit coupling."], "structure": {"cell": {"a": 11.476, "b": 3.37, "c": 5.707, "beta": 106.08}, "sites": [["Y", "4i", 0.3819, 0, 0.1521], ["Hf", "4i", 0.1407, 0, 0.348], ["N", "2a", 0, 0, 0], ["N", "4i", 0.2521, 0, 0.7378]], "relaxed_in": "r²SCAN", "starting_structure": "a calculated one from the Alexandria database", "slab": {"atoms": 21, "thickness_A": 16.5, "surface_cell": {"a": 3.37, "b": 5.71, "gamma": 90.0}}}, "values": {"mean_surface_energy_J_per_m2": 2.36, "work_function_eV": [3.96, 3.26], "mean_tensile_surface_stress_averaged_over_directions_N_per_m": -0.2, "outer_atoms_move_out_from_slab_middle_A": [{"Hf": -0.2}, {"Y": -0.2}]}, "ground_state": {"method": "r²SCAN", "program": "dft", "energy_above_hull_meV_per_atom": 45, "magnetic_order": "none"}, "notes_on_the_results": {"notes": ["Another cut of this face gives 2.2 J/m², as the mean of its two sides.", "Another cut of this face gives 2.27 J/m²."]}, "run_times": {"this_property": ["The learned potential PET-OMat, first guess at the structure, which DFT may not use (7 atoms): 8 s on 4 vCPUs (Intel Xeon).", "The learned potential PET-OMat, screening and relaxations of candidate slabs, 3 runs (at most 112 atoms): from 29 s (1 face) to 97 s (16 faces) on 16 vCPUs, summing to 3.1 min.", "r²SCAN relaxation in a fixed cell (35 atoms, 36 k-points, cell with vacuum, 6 steps): 57 s on 16 vCPUs (AMD EPYC).", "r²SCAN single point (35 atoms, 72 k-points, cell with vacuum): 55 s on 16 vCPUs (AMD EPYC).", "r²SCAN single point, 2 runs (7 atoms): 40 s (1,944 k-points) and 3.0 min (2,040 k-points) on 4 vCPUs.", "r²SCAN relaxation in a fixed cell, 4 runs (cell with vacuum): from 43 s (21 atoms, 121 k-points, 6 steps) to 2.4 min (42 atoms, 42 k-points, 6 steps) on 16 vCPUs (AMD EPYC), summing to 5.8 min.", "r²SCAN single point, 7 runs: from 29 s (7 atoms, 2,040 k-points) to 2.5 min (42 atoms, 90 k-points, cell with vacuum) on 16 vCPUs (AMD EPYC), summing to 7.3 min.", "Together these used 5.1 vCPU-hours.", "These runs were for 5 cuts of its faces together."]}}